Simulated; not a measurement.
{"formula": "Th2O(PO4)2", "space_group": "Cmce", "property": "point defect", "of": {"defect": "O vacancy", "site": ["O", "4a", 0, 0, 0]}, "method": {"name": "r²SCAN supercell at one k-point, searched from several starting structures in PBEsol, corrected for its size, and set against HSE06's band edges", "program": "VASP 6.6.1, with our DFT code for the band edges and the permittivity, and pydefect 0.10.1 for the correction", "known_error": "Seven anion vacancies' levels were 0.6 eV from measured ones on average; formation energies were 0.5 eV off for Schottky and Frenkel pairs, nearly all in halides, and a like calculation of neutral oxygen vacancies was 0.8 eV off."}, "notes": ["The remaining notes are on the crystal's structure and ground state.", "The gap in r²SCAN is typically 20 to 30% too narrow, by our tests."], "caution": "Some of these results are doubtful; see the notes after them.", "structure": {"cell": {"a": 7.219, "b": 9.266, "c": 12.915}, "sites": [["Th", "8f", 0, 0.2072, 0.0725], ["P", "8f", 0, 0.1104, 0.3595], ["O", "4a", 0, 0, 0], ["O", "8f", 0, 0.0519, 0.6236], ["O", "8f", 0, 0.1462, 0.2448], ["O", "16g", 0.167, 0.1822, 0.416]], "relaxed_in": "r²SCAN", "starting_structure": "a calculated one from the Materials Project"}, "values": {"host_band_gap_eV": 6.95, "stable_charges": [2, 1, 0, -1], "transition_levels": [{"charges": "+2/+1", "above_valence_band_eV": 3.54, "below_conduction_band_eV": 3.41}, {"charges": "+1/0", "above_valence_band_eV": 5.39, "below_conduction_band_eV": 1.56}, {"charges": "0/-1", "above_valence_band_eV": 6.27, "below_conduction_band_eV": 0.68}], "formation_energy_with_fermi_level_at_valence_band_top_eV": {"+2": -4.95, "+1": -1.41, "0": 3.98, "-1": 10.25}, "formation_energy_with_fermi_level_in_mid_gap_eV": 2.0, "growth_for_these_energies": {"favours_the_defect": "most", "chemical_potentials_from_elements_at_0_K_eV": {"O": -3.53}, "in_equilibrium_with": ["the phases into which the crystal would decompose, in its place", "elemental P", "solid ThO₂ from the Materials Project", "solid Th₄(PO₄)₄(P₂O₇) from the Materials Project"]}, "opposite_growth": {"chemical_potentials_from_elements_at_0_K_eV": {"O": -1.1}, "in_equilibrium_with": ["the phases into which the crystal would decompose, in its place", "O₂ gas at 1000 K and 1 bar"], "adds_to_formation_energy_eV": 2.43}, "unpaired_electrons": {"+2": 0, "+1": 1, "0": 0, "-1": 1}, "capture_of_a_carrier": {"charge_before": 1, "captures": "hole", "zero_phonon_line_eV": 3.54, "relaxation_energy_eV": 0.99, "mean_phonon_energy_meV": 68, "huang_rhys_factor": null, "classical_barrier_to_nonradiative_capture_eV": 1.65, "emission_peak_if_radiative_eV": 2.55, "emission_width_at_300_K_eV": 0.66}}, "ground_state": {"method": "r²SCAN", "program": "our DFT code", "energy_above_hull_meV_per_atom": 9, "magnetic_order": "none"}, "notes_on_the_results": {"notes": ["Charges from +2 to −2 were calculated, in a supercell of 104 atoms whose images lie 11.7 Å apart. There, at one mean-value k-point, away from Γ, VASP relaxed twelve defect structures with PBEsol, and then, with r²SCAN, the best at each charge that the defect held. A relaxation stops, often at its first step in the second functional, once it is predicted to gain under 4 meV more in the first or 8 meV in the second, and that gain is counted. One that runs out of steps may have up to 50 meV left. The size correction (after Kumagai and Oba) uses a static permittivity of 8.7 to 9.6 by axis. Of three sites it is on the one that is lowest at a charge of +2, by 0.98 and 1.89 eV in PBEsol. Its other charges were started only there, and on another site its levels may differ. Of the four sites that O has, only three were calculated.", "Aligned by the mean electrostatic potential, HSE06's valence-band top lies 0.79 eV below r²SCAN's, and its conduction-band bottom 0.38 eV above r²SCAN's, whose gap is 5.78 eV with the supercell's settings. These values leave out spin–orbit coupling, which narrows the ground state's gap by 0.10 eV. Unless it is said below, a deep level stays put while those edges move, so its depth changes by that edge's shift.", "At a charge of +2, its 2 nearest Th (at first 2.14 Å away) move about 0.35 Å outwards. At a charge of +1, with one unpaired electron and 95% of the atoms' spin on two Th, its 2 nearest Th (at first 2.14 Å away) move about 0.1 Å outwards. At a charge of 0, its 2 nearest Th (at first 2.14 Å away) move by under 0.05 Å on average. At a charge of −1, with one unpaired electron and 85% of the atoms' spin on two Th, its 2 nearest Th (at first 2.14 Å away) move about 0.25 Å inwards.", "These energies put the crystal 9 meV per atom above its competing phases of other formulas, which is within the functional's error, so it is taken as level with them, which narrows the chemical potentials' range or fixes them.", "At a charge of +1 the defect can capture a hole from the valence-band top, which frees 3.54 eV. The atoms then move, by 6.0 amu^½ Å in mass-weighted distance, and give 0.99 eV to phonons, so the emission peaks at 2.55 eV. Of that relaxation, 0.38 eV is the correction for the cell's size, mostly for the ions' polarisation beyond it. The motion and its forces are only those within the cell. By the forces that set off that motion, the phonons' mean energy is 68 meV, and so the Huang–Rhys factor is 15. That makes the band 0.61 eV wide at half its height in the cold, and 0.66 eV at 300 K. The two states' parabolas cross 1.6 eV up, which is the classical barrier to capture without light. Any error in HSE06's gap passes into these energies. Stiff modes rule the phonons' mean energy, and far softer ones the atoms' motion, so that Huang–Rhys factor can't be trusted. The hole is taken from its band's edge, though by this method it first traps itself in this crystal, by 1.14 eV, which would lower the zero-phonon line by as much. In our tests in GaN, this method's emission peaks were 0.15 to 0.9 eV too low.", "Much of the conduction-band bottom lies on Th, whose 5f levels r²SCAN misplaces, so the defect's levels are less sure than usual.", "These numbers aren't settled, and are only for information. With the Fermi level at the valence-band top, the formation energy came out at 17.59 eV at a charge of −2.", "O₂ is taken as no richer than at 1000 K and 1 bar, and all else is at 0 K. With the Fermi level less than 2.48 eV above the valence-band top its energy is below zero, so it would form until it had pushed the Fermi level back.", "By this method, the last electron at a charge of −1 is bound hardly more deeply, if at all, than one that traps itself in the perfect crystal, which gains 0.86 eV with its self-interaction avoided. So it may belong or pass to the host, and that charge may not be stable. HSE06 often makes so wide a gap too narrow, by a few tenths of an eV or, in the widest, by over 2 eV, so levels may lie further from one edge or both than is given, and one just inside the true gap may be missed. The edges' error also passes into the formation energies of charged states, and of those with a shallow or localised carrier."]}, "run_times": {"this_property": ["Our DFT code, r²SCAN single point (26 atoms, 24 k-points): 16 s on 4 vCPUs (Intel Xeon).", "Our DFT code, HSE06 single point (26 atoms, 16 k-points): 49 s on 16 vCPUs (AMD EPYC).", "Our DFT code, r²SCAN single point with band energies (26 atoms, 75 k-points, bands at 4 k-points): 6 s on 16 vCPUs (AMD EPYC).", "Our DFT code, r²SCAN DFPT Γ-point phonons, permittivity and Born charges with their ground state (26 atoms, 24 k-points, further k-points of its own for the field's response): 84 s on 16 vCPUs (Intel Xeon).", "pydefect, finite-size charge corrections, 16 runs: 2 to 4 s each on 4 vCPUs, summing to 34 s.", "Its runs, timed or not, include those on the perfect crystal, and any on an element, but not those behind its hull of competing phases."]}}